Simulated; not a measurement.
{"formula": "Ba6Al4(B6O13)(B6O14)(BO3)2", "space_group": "P-1", "property": "cell", "units": {"volume": "Å³ per atom", "a": "Å", "b": "Å", "c": "Å", "α": "degrees", "β": "degrees", "γ": "degrees"}, "notes": ["A calculated cell leaves out zero-point and thermal expansion, unless its method names them.", "The starting structure is a measured one from the Crystallography Open Database, with 114 atoms in the primitive cell.", "A method without structure_from relaxed the crystal itself. Its time sums all of its runs on this crystal, with any search of magnetic orders. A method with structure_from starts from that ground state, whose runs its time leaves out, and so does one with relaxed_again_from, which then relaxes the crystal by its own method. Runs on elements and free atoms, which many crystals share, are mostly left out too. Machines differ, so like runs' times can differ severalfold. K-points are counted before symmetry."], "calculated": {"the local density approximation": [{"method": "LDA", "program": "our DFT code", "values": {"volume": 11.96, "a": 6.941, "b": 13.667, "c": 14.509, "α": 86.03, "β": 89.31, "γ": 83.3}, "vCPU_hours": 1.4, "longest_run": "Our DFT code, LDA single point with band energies (114 atoms, 8 k-points, bands at 40 k-points): 1.9 min on 16 vCPUs (AMD EPYC)"}], "GGAs": [{"method": "AM05", "program": "VASP 6.6.1", "values": {"volume": 12.65, "a": 7.052, "b": 13.979, "c": 14.734, "α": 86.75, "β": 89.13, "γ": 84}}, {"method": "BLYP", "program": "our DFT code", "values": {"volume": 13.36, "a": 7.17, "b": 14.253, "c": 15.006, "α": 87.02, "β": 88.86, "γ": 84.19}, "vCPU_hours": 1.5, "longest_run": "Our DFT code, BLYP single point with band energies (114 atoms, 8 k-points, bands at 34 k-points): 2.4 min on 16 vCPUs (Intel Xeon)"}, {"method": "PBE", "program": "VASP 6.6.1", "values": {"volume": 12.95, "a": 7.101, "b": 14.089, "c": 14.858, "α": 86.83, "β": 89.02, "γ": 84.01}}, {"method": "PBE", "program": "our DFT code", "values": {"volume": 12.95, "a": 7.102, "b": 14.092, "c": 14.86, "α": 86.84, "β": 89.01, "γ": 84.03}, "vCPU_hours": 1.2, "longest_run": "Our DFT code, PBE single point with band energies (114 atoms, 8 k-points, bands at 42 k-points): 66 s on 16 vCPUs (AMD EPYC)"}, {"method": "PBEsol", "program": "our DFT code", "values": {"volume": 12.44, "a": 7.021, "b": 13.874, "c": 14.671, "α": 86.43, "β": 89.21, "γ": 83.7}, "vCPU_hours": 1.3, "longest_run": "Our DFT code, PBEsol single point with band energies (114 atoms, 8 k-points, bands at 42 k-points): 1.8 min on 16 vCPUs (AMD EPYC)"}, {"method": "PBEsol", "program": "VASP 6.6.1", "values": {"volume": 12.45, "a": 7.023, "b": 13.878, "c": 14.675, "α": 86.44, "β": 89.2, "γ": 83.67}}, {"method": "revPBE", "program": "our DFT code", "values": {"volume": 13.37, "a": 7.165, "b": 14.281, "c": 14.99, "α": 87.11, "β": 88.86, "γ": 84.38}, "vCPU_hours": 1.4, "longest_run": "Our DFT code, revPBE relaxation (114 atoms, 8 k-points, 10 steps): 86 s on 16 vCPUs (AMD EPYC)"}, {"method": "RPBE", "program": "our DFT code", "values": {"volume": 13.5, "a": 7.184, "b": 14.335, "c": 15.034, "α": 87.18, "β": 88.79, "γ": 84.44}, "vCPU_hours": 1.1, "longest_run": "Our DFT code, RPBE single point with band energies (114 atoms, 8 k-points, bands at 34 k-points): 54 s on 16 vCPUs (AMD EPYC)"}], "GGAs with dispersion forces": [{"method": "BEEF-vdW", "program": "VASP 6.6.1", "values": {"volume": 13.06, "a": 7.119, "b": 14.113, "c": 14.927, "α": 86.88, "β": 88.83, "γ": 83.81}}, {"method": "optB86b-vdW", "program": "VASP 6.6.1", "values": {"volume": 12.52, "a": 7.034, "b": 13.881, "c": 14.748, "α": 86.31, "β": 89.08, "γ": 83.33}}, {"method": "optB88-vdW", "program": "VASP 6.6.1", "values": {"volume": 12.59, "a": 7.046, "b": 13.906, "c": 14.782, "α": 86.38, "β": 89.05, "γ": 83.34}}, {"method": "PBE+D3", "program": "our DFT code", "values": {"volume": 12.61, "a": 7.048, "b": 13.924, "c": 14.773, "α": 86.55, "β": 89.07, "γ": 83.53}, "vCPU_hours": 1.2, "longest_run": "Our DFT code, PBE+D3 single point with band energies (114 atoms, 8 k-points, bands at 42 k-points): 94 s on 16 vCPUs (AMD EPYC)"}, {"method": "rev-vdW-DF2", "program": "VASP 6.6.1", "values": {"volume": 12.56, "a": 7.042, "b": 13.897, "c": 14.761, "α": 86.37, "β": 89.07, "γ": 83.37}}, {"method": "revPBE+D3", "program": "our DFT code", "values": {"volume": 12.69, "a": 7.061, "b": 13.944, "c": 14.823, "α": 86.56, "β": 88.95, "γ": 83.31}, "vCPU_hours": 1.4, "longest_run": "Our DFT code, revPBE+D3 single point (114 atoms, 8 k-points, spin-polarised): 1.8 min on 16 vCPUs (AMD EPYC)"}, {"method": "rVV10", "program": "VASP 6.6.1", "values": {"volume": 12.73, "a": 7.073, "b": 13.953, "c": 14.838, "α": 86.38, "β": 89.08, "γ": 83.34}}, {"method": "vdW-DF-cx", "program": "VASP 6.6.1", "values": {"volume": 12.47, "a": 7.028, "b": 13.864, "c": 14.715, "α": 86.21, "β": 89.12, "γ": 83.37}}, {"method": "vdW-DF2", "program": "VASP 6.6.1", "values": {"volume": 13.24, "a": 7.155, "b": 14.158, "c": 15.018, "α": 86.7, "β": 88.88, "γ": 83.57}}, {"method": "vdW-DF3-opt2", "program": "VASP 6.6.1", "values": {"volume": 12.48, "a": 7.028, "b": 13.864, "c": 14.732, "α": 86.31, "β": 89.1, "γ": 83.31}}], "meta-GGAs": [{"method": "LAK", "program": "VASP 6.6.1", "values": {"volume": 12.72, "a": 7.052, "b": 13.981, "c": 14.831, "α": 86.7, "β": 88.91, "γ": 83.5}}, {"method": "MS2", "program": "VASP 6.6.1", "values": {"volume": 12.53, "a": 7.018, "b": 13.927, "c": 14.728, "α": 86.7, "β": 88.99, "γ": 83.64}}, {"method": "r²SCAN", "program": "our DFT code", "values": {"volume": 12.56, "a": 7.025, "b": 13.926, "c": 14.756, "α": 86.63, "β": 89.01, "γ": 83.52}, "vCPU_hours": 1.6, "longest_run": "Our DFT code, r²SCAN single point (114 atoms, 32 k-points): 92 s on 16 vCPUs (AMD EPYC)"}, {"method": "r²SCAN", "program": "VASP 6.6.1", "values": {"volume": 12.56, "a": 7.024, "b": 13.928, "c": 14.754, "α": 86.62, "β": 89, "γ": 83.49}}, {"method": "r²SCAN+D3", "program": "our DFT code", "values": {"volume": 12.41, "a": 7.002, "b": 13.858, "c": 14.71, "α": 86.45, "β": 89.04, "γ": 83.32}, "vCPU_hours": 1.9, "longest_run": "Our DFT code, r²SCAN+D3 single point with band energies (114 atoms, 8 k-points, bands at 42 k-points): 1.8 min on 16 vCPUs (AMD EPYC)"}, {"method": "r²SCAN+D4", "program": "our DFT code", "values": {"volume": 12.43, "a": 7.004, "b": 13.866, "c": 14.717, "α": 86.5, "β": 89.04, "γ": 83.37}, "vCPU_hours": 1.8, "longest_run": "Our DFT code, r²SCAN+D4 single point with band energies (114 atoms, 8 k-points, bands at 42 k-points): 2.0 min on 16 vCPUs (AMD EPYC)"}, {"method": "r²SCAN+rVV10", "program": "our DFT code", "values": {"volume": 12.36, "a": 6.994, "b": 13.835, "c": 14.7, "α": 86.36, "β": 89.05, "γ": 83.25}, "vCPU_hours": 1.5, "longest_run": "Our DFT code, r²SCAN+rVV10 single point with band energies (114 atoms, 8 k-points, bands at 42 k-points): 93 s on 16 vCPUs (AMD EPYC)"}, {"method": "SCAN", "program": "VASP 6.6.1", "values": {"volume": 12.47, "a": 7.012, "b": 13.888, "c": 14.724, "α": 86.49, "β": 89.04, "γ": 83.45}}], "hybrid functionals": [{"method": "B3LYP", "program": "our DFT code", "values": {"volume": 12.98, "a": 7.099, "b": 14.111, "c": 14.872, "α": 87.01, "β": 88.87, "γ": 84.01}, "vCPU_hours": 3.3, "longest_run": "Our DFT code, B3LYP relaxation (114 atoms, 3 k-points, 8 steps): 2.0 min on 32 vCPUs (AMD EPYC)"}, {"method": "HSE06", "program": "our DFT code", "values": {"volume": 12.63, "a": 7.039, "b": 13.978, "c": 14.745, "α": 86.86, "β": 88.96, "γ": 83.88}, "vCPU_hours": 5.0, "longest_run": "Our DFT code, r²SCAN single point (114 atoms, 32 k-points): 4.5 min on 16 vCPUs (Intel Xeon)"}, {"method": "HSE06+D3", "program": "our DFT code", "values": {"volume": 12.26, "a": 6.979, "b": 13.795, "c": 14.64, "α": 86.53, "β": 89.05, "γ": 83.35}, "vCPU_hours": 3.4, "longest_run": "Our DFT code, HSE06+D3 relaxation (114 atoms, 3 k-points, 14 steps): 2.4 min on 32 vCPUs (AMD EPYC)"}, {"method": "HSEsol", "program": "our DFT code", "values": {"volume": 12.27, "a": 6.982, "b": 13.819, "c": 14.614, "α": 86.6, "β": 89.13, "γ": 83.62}, "vCPU_hours": 30, "longest_run": "Our DFT code, HSEsol relaxation (114 atoms, 3 k-points, 10 steps): 50 min on 32 vCPUs (AMD EPYC)"}, {"method": "PBE0", "program": "our DFT code", "values": {"volume": 12.62, "a": 7.038, "b": 13.971, "c": 14.739, "α": 86.81, "β": 88.98, "γ": 83.85}, "vCPU_hours": 3.7, "longest_run": "Our DFT code, PBE0 relaxation (114 atoms, 3 k-points, 8 steps): 2.7 min on 32 vCPUs (Intel Xeon)"}, {"method": "r²SCAN0", "program": "our DFT code", "values": {"volume": 12.4, "a": 6.992, "b": 13.873, "c": 14.688, "α": 86.71, "β": 88.99, "γ": 83.5}, "vCPU_hours": 5.9, "longest_run": "Our DFT code, r²SCAN0 relaxation (114 atoms, 3 k-points, 9 steps): 6.5 min on 32 vCPUs (Intel Xeon)"}, {"method": "r²SCANh", "program": "our DFT code", "values": {"volume": 12.49, "a": 7.012, "b": 13.905, "c": 14.727, "α": 86.65, "β": 89, "γ": 83.51}, "vCPU_hours": 2.8, "longest_run": "Our DFT code, r²SCAN single point (114 atoms, 32 k-points): 92 s on 16 vCPUs (AMD EPYC)"}]}, "without_a_value": [{"methods": ["HSE06 in VASP"], "why": "It gave no result. The cell is over our size limit for HSE06 in VASP, which counts its volume, electrons and k-points."}, {"methods": ["r²SCAN in ABINIT"], "why": "It gave no result. Our own script stopped ABINIT's run of band energies, because its log had been silent for 30 minutes. But ABINIT logs only the first k-point of such a run, so it was probably still working. That is listed as an error, though the stop was ours."}, {"methods": ["revTPSS in VASP"], "why": "It gave no result. It was stopped before it finished."}, {"methods": ["r²SCAN-L in VASP"], "why": "Our set-up doesn't run it."}, {"methods": ["OFR2 in VASP"], "why": "Our set-up doesn't run it."}]}